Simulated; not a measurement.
{"formula": "SrLaAuSe2S", "space_group": "Cmcm", "property": "shifts of the vibrations at Γ with pressure", "method": {"name": "harmonic modes at Γ, from force constants by displacements in r²SCAN+rVV10, in cells with 2% less and more volume, with the shape and atoms relaxed", "program": "The DFT code, with our own scripts for the modes and their slopes", "known_error": "In our tests on 14 insulators without moments, half of 62 measured slopes, all under 10 cm⁻¹ per GPa, were met within 0.4, and nine in ten within 1.1."}, "notes": ["A Grüneisen parameter is −d ln ν/d ln V, and a slope is that times the frequency over the bulk modulus, both at zero pressure and 0 K.", "Under 50 cm⁻¹ neither a Grüneisen parameter nor a slope counts as a value, since a small error in the forces can change them much.", "In our tests, two codes' Grüneisen parameters differed by up to 0.15 for lines above 170 cm⁻¹, and mostly by up to 0.4 for those from 90 to 150, and none under 90 was compared. For a line near 90 cm⁻¹ that pressure softens fast, they were −5.9 and −4.4.", "Polar modes are taken at their transverse frequencies.", "The values leave out spin–orbit coupling.", "The remaining notes are on the crystal's structure and ground state.", "The gap in r²SCAN+rVV10 is typically 20 to 30% too narrow, by our tests."], "caution": "Some of these results are doubtful; see the notes after them.", "structure": {"cell": {"a": 4.209, "b": 13.619, "c": 10.739}, "sites": [["Sr", "4c", 0, 0.2572, 0.25], ["La", "4a", 0, 0, 0], ["Au", "4c", 0, 0.5266, 0.25], ["Se", "8f", 0, 0.3492, 0.5653], ["S", "4c", 0, 0.9156, 0.25]], "relaxed_in": "r²SCAN+rVV10", "starting_structure": "a calculated one from the Open Quantum Materials Database"}, "values": {"highest_mode_slope_cm-1_per_GPa": 6.2, "highest_mode_gruneisen_parameter": 1.38, "least_gruneisen_parameter_of_modes_from_50_cm-1": 0.7, "modes": [{"frequency_cm-1": 11, "symmetry": "B3u", "allowed_in": "infrared", "gruneisen_parameter": null, "slope_cm-1_per_GPa": null, "kinetic_energy_and_motion": "Au 66%, Se 20%"}, {"frequency_cm-1": 19, "symmetry": "B1g", "allowed_in": "Raman", "gruneisen_parameter": null, "slope_cm-1_per_GPa": null, "kinetic_energy_and_motion": "Au 99%"}, {"frequency_cm-1": 47, "symmetry": "Ag", "allowed_in": "Raman", "gruneisen_parameter": null, "slope_cm-1_per_GPa": null, "kinetic_energy_and_motion": "Au 85%"}, {"frequency_cm-1": 52, "symmetry": "B1u", "allowed_in": "infrared", "gruneisen_parameter": 0.7, "slope_cm-1_per_GPa": 0.6, "kinetic_energy_and_motion": "Sr 30%, Se 29%, La 27%"}, {"frequency_cm-1": 54, "symmetry": "B3g", "allowed_in": "Raman", "gruneisen_parameter": 2.4, "slope_cm-1_per_GPa": 2.4, "kinetic_energy_and_motion": "Au 89%"}, {"frequency_cm-1": 57, "symmetry": "Au", "allowed_in": "neither Raman nor infrared", "gruneisen_parameter": 1.8, "slope_cm-1_per_GPa": 1.9, "kinetic_energy_and_motion": "Se 53%, La 47%"}, {"frequency_cm-1": 59, "symmetry": "B2u", "allowed_in": "infrared", "gruneisen_parameter": 2.1, "slope_cm-1_per_GPa": 2.3, "kinetic_energy_and_motion": "Au 56%, La 21%, Se 15%"}, {"frequency_cm-1": 68, "symmetry": "B3g", "allowed_in": "Raman", "gruneisen_parameter": 2.8, "slope_cm-1_per_GPa": 3.4, "kinetic_energy_and_motion": "Sr 74%, Se 26%"}, {"frequency_cm-1": 69, "symmetry": "B1u", "allowed_in": "infrared", "gruneisen_parameter": 1.8, "slope_cm-1_per_GPa": 2.2, "kinetic_energy_and_motion": "La 46%, Au 42%"}, {"frequency_cm-1": 76, "symmetry": "B1g", "allowed_in": "Raman", "gruneisen_parameter": 2.0, "slope_cm-1_per_GPa": 2.8, "kinetic_energy_and_motion": "Sr 75%, Se 20%"}, {"frequency_cm-1": 94, "symmetry": "B1u", "allowed_in": "infrared", "gruneisen_parameter": 2.6, "slope_cm-1_per_GPa": 4.5, "kinetic_energy_and_motion": "Sr 54%, La 23%, Se 22%"}, {"frequency_cm-1": 95, "symmetry": "B3u", "allowed_in": "infrared", "gruneisen_parameter": 2.3, "slope_cm-1_per_GPa": 4.0, "kinetic_energy_and_motion": "Sr 67%, La 30%"}, {"frequency_cm-1": 97, "symmetry": "Ag", "allowed_in": "Raman", "gruneisen_parameter": 1.7, "slope_cm-1_per_GPa": 3.0, "kinetic_energy_and_motion": "Sr 87%"}, {"frequency_cm-1": 114, "symmetry": "B2u", "allowed_in": "infrared", "gruneisen_parameter": 1.9, "slope_cm-1_per_GPa": 3.9, "kinetic_energy_and_motion": "Sr 64%, Se 23%"}, {"frequency_cm-1": 117, "symmetry": "B2g", "allowed_in": "Raman", "gruneisen_parameter": 1.5, "slope_cm-1_per_GPa": 3.2, "kinetic_energy_and_motion": "Se 100%"}, {"frequency_cm-1": 123, "symmetry": "B2u", "allowed_in": "infrared", "gruneisen_parameter": 1.7, "slope_cm-1_per_GPa": 3.9, "kinetic_energy_and_motion": "La 65%, Se 22%"}, {"frequency_cm-1": 126, "symmetry": "Au", "allowed_in": "neither Raman nor infrared", "gruneisen_parameter": 1.5, "slope_cm-1_per_GPa": 3.5, "kinetic_energy_and_motion": "La 53%, Se 47%"}, {"frequency_cm-1": 127, "symmetry": "B1g", "allowed_in": "Raman", "gruneisen_parameter": 1.9, "slope_cm-1_per_GPa": 4.4, "kinetic_energy_and_motion": "Se 79%, Sr 20%"}, {"frequency_cm-1": 128, "symmetry": "B1u", "allowed_in": "infrared", "gruneisen_parameter": 1.5, "slope_cm-1_per_GPa": 3.6, "kinetic_energy_and_motion": "Se 59%, La 34%"}, {"frequency_cm-1": 133, "symmetry": "B3u", "allowed_in": "infrared", "gruneisen_parameter": 1.6, "slope_cm-1_per_GPa": 4.0, "kinetic_energy_and_motion": "Se 51%, La 38%"}, {"frequency_cm-1": 136, "symmetry": "B3g", "allowed_in": "Raman", "gruneisen_parameter": 1.7, "slope_cm-1_per_GPa": 4.2, "kinetic_energy_and_motion": "Se 75%, Sr 22%"}, {"frequency_cm-1": 147, "symmetry": "Ag", "allowed_in": "Raman", "gruneisen_parameter": 1.2, "slope_cm-1_per_GPa": 3.2, "kinetic_energy_and_motion": "Se 93%"}, {"frequency_cm-1": 166, "symmetry": "B1u", "allowed_in": "infrared", "gruneisen_parameter": 1.2, "slope_cm-1_per_GPa": 3.5, "kinetic_energy_and_motion": "Se 59%, La 34%"}, {"frequency_cm-1": 170, "symmetry": "B2u", "allowed_in": "infrared", "gruneisen_parameter": 0.94, "slope_cm-1_per_GPa": 2.9, "kinetic_energy_and_motion": "La 47%, Se 46%"}, {"frequency_cm-1": 170, "symmetry": "Ag", "allowed_in": "Raman", "gruneisen_parameter": 1.52, "slope_cm-1_per_GPa": 4.7, "kinetic_energy_and_motion": "Se 80%; stretches Au–Se"}, {"frequency_cm-1": 173, "symmetry": "B3g", "allowed_in": "Raman", "gruneisen_parameter": 1.21, "slope_cm-1_per_GPa": 3.8, "kinetic_energy_and_motion": "Se 89%; stretches Au–Se"}, {"frequency_cm-1": 174, "symmetry": "B2u", "allowed_in": "infrared", "gruneisen_parameter": 0.78, "slope_cm-1_per_GPa": 2.5, "kinetic_energy_and_motion": "Se 64%, La 27%"}, {"frequency_cm-1": 193, "symmetry": "B1g", "allowed_in": "Raman", "gruneisen_parameter": 2.01, "slope_cm-1_per_GPa": 7.1, "kinetic_energy_and_motion": "S 94%; stretches Au–S"}, {"frequency_cm-1": 195, "symmetry": "B3u", "allowed_in": "infrared", "gruneisen_parameter": 1.96, "slope_cm-1_per_GPa": 7.0, "kinetic_energy_and_motion": "S 93%; stretches Au–S"}, {"frequency_cm-1": 207, "symmetry": "B1u", "allowed_in": "infrared", "gruneisen_parameter": 2.03, "slope_cm-1_per_GPa": 7.7, "kinetic_energy_and_motion": "S 81%"}, {"frequency_cm-1": 227, "symmetry": "B2u", "allowed_in": "infrared", "gruneisen_parameter": 1.52, "slope_cm-1_per_GPa": 6.3, "kinetic_energy_and_motion": "S 89%; stretches Au–S"}, {"frequency_cm-1": 230, "symmetry": "Ag", "allowed_in": "Raman", "gruneisen_parameter": 1.38, "slope_cm-1_per_GPa": 5.8, "kinetic_energy_and_motion": "S 86%; stretches Au–S"}, {"frequency_cm-1": 246, "symmetry": "B3g", "allowed_in": "Raman", "gruneisen_parameter": 1.38, "slope_cm-1_per_GPa": 6.2, "kinetic_energy_and_motion": "S 97%"}], "bulk_modulus_GPa": 55, "percent_change_of_axes_for_1_percent_of_volume": {"a": 0.28, "b": 0.4, "c": 0.32}}, "ground_state": {"method": "r²SCAN+rVV10", "program": "dft", "energy_above_hull_meV_per_atom": 78, "magnetic_order": "none"}, "notes_on_the_results": {"notes": ["The line at 11 cm⁻¹ would turn imaginary within the range of volume, so its slope holds only close to the relaxed crystal.", "The lowest frequency is too near zero to tell whether the crystal would distort, since for such a vibration a real one under 20 cm⁻¹ can't be told from an imaginary one.", "In its harmonic spectrum, by frozen waves, a mode at Γ or on the zone's boundary is too soft, beside the calculation's noise, to be sure of its frequency or that it's real."]}, "run_times": {"this_property": ["r²SCAN+rVV10 relaxation in a fixed cell, 6 runs (12 atoms, 144 k-points): from 11 s to 23 s (both of those: 5 steps) on 16 vCPUs (AMD EPYC), summing to 1.7 min.", "r²SCAN+rVV10 finite-difference Γ-point phonons with their ground state, 3 runs (12 atoms, 81 k-points): 2.3 to 8.5 min each on 16 vCPUs (Intel Xeon), summing to 13 min.", "Together these used 4.0 vCPU-hours."]}}